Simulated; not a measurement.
{"formula": "CuCrO2", "space_group": "P6_3/mmc", "property": "Bader charges", "method": {"name": "r²SCAN+U (U = 1 eV on Cr), with Bader's analysis of the density", "program": "our DFT code", "known_error": "In our tests on over 100 crystals, our DFT code's and VASP's mean charges of an element differed by 0.01 e in the median, and by about 0.3 e at most, in perchlorates, where our DFT code's match a calculation with all the electrons."}, "notes": ["A Bader charge is not an oxidation state: in a salt it's usually smaller, and in an alloy it also counts how the atoms share the space.", "Our own script averages the atoms' charges, and gives any maximum of the density on a bond between two like atoms of a non-metal or metalloid to those atoms.", "The remaining notes are on the crystal's structure and ground state.", "In our tests on oxides, the gap in r²SCAN with a U missed measured ones by 0.5 eV on average, and was about as often too wide as too narrow.", "r²SCAN+U can choose the wrong magnetic order, or give one to a crystal that really has none."], "caution": "The crystal's structure or ground state is in some doubt; see the notes after the results.", "values": {"mean_charges_e": {"Cu": 0.6, "Cr": 1.85, "O": -1.22}, "mean_basin_volumes_Å3": {"Cu": 14.2, "Cr": 7.6, "O": 10.9}}, "structure": {"cell": {"a": 2.972, "c": 11.398}, "sites": [["Cu", "2c", "1/3", "2/3", 0.25], ["Cr", "2a", 0, 0, 0], ["O", "4f", "1/3", "2/3", 0.0888]], "relaxed_in": "r²SCAN+U (U = 1 eV on Cr)", "starting_structure": "a measured one from the Crystallography Open Database"}, "ground_state": {"method": "r²SCAN+U", "program": "our DFT code", "energy_above_hull_meV_per_atom": 0, "magnetic_order": "antiferromagnetic"}, "notes_on_the_results": {"notes": ["The remaining notes are on the crystal's structure and ground state.", "In its magnetic order, a distortion strains the crystal by up to 0.3% and shifts atoms by up to 0.01 Å, which is averaged out in the structure that is given."]}, "run_times": {"this_property": ["Our DFT code, r²SCAN+U single point with Bader charges (32 atoms, 192 k-points, spin-polarised): 79 s on 16 vCPUs (AMD EPYC)."]}}